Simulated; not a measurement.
{"formula": "CaLaN", "space_group": "P3m1", "property": "orbital make-up of the electronic states", "method": {"name": "r²SCAN+rVV10, with Löwdin's projections of the states", "program": "our DFT code", "known_error": "In our tests on 61 crystals, our DFT code and VASP agreed within 0.05 eV on a centre and 1 point on a share nine times in ten, but another choice of orbitals often changes a share by 10 to 60% of itself, and typically moves a centre by 0.1 eV, or by 0.3 for an early metal's d and 0.7 for a metal's p."}, "notes": ["Our DFT code projects the states on free atoms' orbitals, made orthogonal by Löwdin's method, and our own script averages over energy, so counts and shares are approximate.", "A shell's centre is the mean energy of the middle 80% of its filled states, over all its element's atoms, and its marks are the means around their 10% and 90% points. Its count includes its share of the bonds, so a formally empty shell has one too.", "What a shell has below the lowest energy that is counted, as in the 2s bands of N, O and F, is left out, so its count can be short.", "Energies are from the valence-band top, and states are counted down to −12 eV. A shell may have gaps between its marks, so its centre is a mean and needn't be a level. Weight in a distant band can pull a mark far out, and the centre too.", "The shares of the highest filled and the lowest empty state are means over any states that are degenerate with them. Those within 0.3 eV can differ, since a flatter band nearby can outweigh that state.", "The empty d shell of Ca is projected on for the shares, and not for the counts.", "The d shells of Ca and La are wide enough to take in part of the neighbours' states, so their weight in the filled states can be too high.", "The f shell of La is empty in the free atom, so its count is mixed in from other states, and its weight in the filled states depends much on the projection.", "r²SCAN puts the empty f levels of La too low, so their share of the lowest empty states can be too high.", "The remaining notes are on the crystal's structure and ground state.", "r²SCAN+rVV10 can choose the wrong magnetic order, or give one to a crystal that really has none."], "caution": "Some of these results are doubtful; see the notes after them.", "structure": {"cell": {"a": 4.03, "c": 6.003}, "sites": [["Ca", "1a", 0, 0, 0], ["La", "1b", "1/3", "2/3", 0.4771], ["N", "1a", 0, 0, 0.382]], "relaxed_in": "r²SCAN+rVV10", "starting_structure": "a calculated one from the Alexandria database"}, "values": {"filled_shells": {"La 5d": {"electrons_per_atom": 1.9, "centre_eV": -2.16, "lower_mark_eV": -3.6, "upper_mark_eV": -0.3}, "La 4f": {"electrons_per_atom": 0.2, "centre_eV": -2.03, "lower_mark_eV": -3.0, "upper_mark_eV": -0.5}, "N 2p": {"electrons_per_atom": 4.1, "centre_eV": -2.39, "lower_mark_eV": -3.1, "upper_mark_eV": -1.6}}, "shares_within_0.3_eV_of_the_valence_band_top_percent": {"Ca 3d": 32, "La 5d": 28, "N 2p": 7, "La 4f": 2, "the rest": 31}, "shares_within_0.3_eV_of_the_conduction_band_bottom_percent": {"Ca 3d": 18, "La 5d": 9, "La 4f": 6, "N 2p": 2, "the rest": 67}, "shares_of_the_highest_filled_state_percent": {"Ca 3d": 40, "La 5d": 27, "N 2p": 9, "La 4f": 2, "the rest": 22}, "shares_of_the_lowest_empty_state_percent": {"Ca 3d": 13, "La 5d": 6, "La 4f": 6, "the rest": 75}}, "ground_state": {"method": "r²SCAN+rVV10", "program": "our DFT code", "energy_above_hull_meV_per_atom": null, "magnetic_order": "antiferromagnetic"}, "notes_on_the_results": {"notes": ["The rest of the states lies in shells that aren't named, such as most elements' outer s, or in no orbital, as between the atoms. At the conduction-band bottom it is so large that the named shells are a poor description. Most metals' empty p shells aren't projected on, so their neighbours' counts and shares take in part of that weight.", "The remaining notes are on the crystal's structure and ground state.", "The crystal's relaxation moved far from the starting structure.", "The crystal's relaxation began in space group Cm with 3 atoms in the primitive cell, and ended within 0.03 Å of the higher symmetry of space group P3m1.", "The crystal's strongest bonds, judged by their lengths, formed layers before its relaxation, and now form a three-dimensional network.", "The spin density's absolute value adds up to 0.78 μB per formula unit, and the moments within atomic spheres, without their signs, to 0.05. Before it's relaxed, this state lies 31 meV per atom below the one without spin. DFT often gives a crystal a spread spin that the real one lacks, so that spin, and any gap that it opens, may not be real.", "The lowest ferrimagnetic state lies 6.6 meV per atom above this one, with the full k-points and before either is relaxed.", "The energy above the hull has no value, since the competing phases weren't searched for spins that no one atom holds, which could lower them too. The crystal's state without spin lies at least 113 meV per atom above the hull, by our list of measured and predicted phases in the same method, and perhaps much more. Another structure of this formula, one from Alexandria in space group P4/nmm, lies 56 meV per atom below the crystal's state without spin."]}, "run_times": {"this_property": ["Our DFT code, r²SCAN+rVV10 single point with density of states, 2 runs (6 atoms, 243 k-points, 1,280-point k-mesh for the density of states, spin-polarised): 5.3 to 6.5 min each on 4 vCPUs (Intel Xeon).", "Of these, the runs added for the analysis of the shells (methods run: r²SCAN+rVV10) used 26 vCPU-minutes.", "A calculation may also rest on runs that weren't added for it."]}}